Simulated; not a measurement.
{"formula": "Mg14ZnVO16", "space_group": "P4/mmm", "property": "band gap and magnetic moments under pressure", "method": {"name": "r²SCAN+U (U = 1 eV on V), from cells of slightly less and more volume with the shape and atoms relaxed, at 0 K", "program": "dft", "known_error": "In our tests of r²SCAN on nine mostly stiff crystals without moments, the gap's dE/d ln V was on average 1.0 eV from the measured one and its dE/dP 7 meV per GPa, though a soft crystal's error per GPa can be many times that, and those tests say nothing of a magnet's slopes."}, "notes": ["The remaining notes are on the crystal's structure and ground state.", "In our tests on oxides, the gap in r²SCAN with a U missed measured ones by 0.5 eV on average, and was about as often too wide as too narrow.", "r²SCAN+U can choose the wrong magnetic order, or give one to a crystal that really has none."], "values": {"gap_slope_with_pressure_meV_per_GPa": 37.6, "gap_slope_with_log_volume_eV": -6.37, "least_direct_gap_slope_with_log_volume_eV": null, "log_moment_slope_with_log_volume": 0.08, "hydrostatic_bulk_modulus_GPa": 170}, "structure": {"cell": {"a": 8.436, "c": 4.22}, "sites": [["Mg", "2e", 0, 0.5, 0.5], ["Mg", "4k", 0.2494, 0.2494, 0.5], ["Mg", "4l", 0.2499, 0, 0], ["Mg", "4n", 0.249, 0.5, 0], ["Zn", "1b", 0, 0, 0.5], ["V", "1d", 0.5, 0.5, 0.5], ["O", "1a", 0, 0, 0], ["O", "1c", 0.5, 0.5, 0], ["O", "2f", 0, 0.5, 0], ["O", "4j", 0.2499, 0.2499, 0], ["O", "4m", 0.2525, 0, 0.5], ["O", "4o", 0.2454, 0.5, 0.5]], "relaxed_in": "r²SCAN+U (U = 1 eV on V)", "starting_structure": "a calculated one from the Materials Project"}, "ground_state": {"method": "r²SCAN+U", "program": "dft", "energy_above_hull_meV_per_atom": 25, "band_gap_eV": 2.16, "magnetic_order": "antiferromagnetic"}, "notes_on_the_results": {"notes": ["With 2% less and more volume (steps of 0.02 in ln V), and the shape and atoms relaxed, in the same magnetic order, the pressure changes by +3.53 and −3.25 GPa, which is a bulk modulus of 170 GPa. Each 1% of volume changes a by 0.33% and c by 0.33%.", "The r²SCAN+U gap changes by +131 meV when squeezed and by −124 meV when stretched, so dE/d ln V is −6.37 eV and dE/dP is 37.6 meV per GPa.", "The least direct gap is given no slope, since the cell folds the bands of a smaller one.", "The integral of the spin density's size, which is 0.10 μB per atom, changes by −0.16% when squeezed and by +0.16% when stretched, so d ln m/d ln V is 0.08."]}, "run_times": {"this_property": ["r²SCAN+U relaxation in a fixed cell, 6 runs (64 atoms, 90 k-points, spin-polarised): from 30 s (1 step) to 69 s (3 steps) on 16 vCPUs, summing to 5.3 min.", "r²SCAN+U single point with band energies, 3 runs (64 atoms, 90 k-points, bands at 25 k-points, spin-polarised): 34 to 51 s each on 16 vCPUs (AMD EPYC), summing to 2.0 min.", "Together these used 1.9 vCPU-hours."]}}